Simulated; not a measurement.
{"formula": "CoTaTe2", "space_group": "P3m1", "property": "lattice thermal conductivity", "of": {"temperature_K": 300}, "method": {"name": "the phonons' Boltzmann equation with three-phonon, four-phonon and isotope scattering, and wave-like tunnelling between branches, on forces from r²SCAN+rVV10", "program": "The DFT code, phono3py 4.13 and FourPhonon 1.3, with our own scripts for the force constants", "known_error": "In our test of r²SCAN+rVV10 near 300 K on 14 crystals of layers or chains, and none of molecules, it was typically a factor of 1.4 from the measured value, and mostly too high."}, "notes": ["The conductivity is a mean over directions, for the perfect lattice as it is at 0 K, whether or not that survives to this temperature.", "The force constants were fitted to the forces in 150 randomly displaced supercells, with Born charges found by perturbation theory with r²SCAN.", "Across weak bonds the value is the least sure: in three layered crystals, other random supercells moved it by 11 to 24%, and the ratio of the best direction to the worst by up to 37%.", "The strongest bonds set the cubic forces' share, which says little of a loosely held atom.", "The carriers' medians are weighted by the heat that each mode carries, and that of the free path needn't be the product of the other two. These medians follow whichever modes still carry the heat, so more scattering can raise them.", "The carriers' speed along a direction is only its part that way, and the figures that name no direction are of the mean.", "Branches are counted from the lowest at each wavevector.", "The phonons' mesh has 3,971 wavevectors, and a listed mode's share of the heat is that of all its equivalent wavevectors together. The modes nearest Γ also stand for the longer waves that the mesh misses, so their shares, and those of the lowest frequencies, depend on the mesh.", "The grains' walls are taken to scatter every phonon. The values by axis within one grain include tunnelling.", "The crystal is taken as perfectly ordered, and any mixing of its elements on one kind of site, as in a solid solution, would usually lower the conductivity, and greatly if their masses differ widely.", "An element's sites are numbered in the order in which the structure lists them.", "Wavevectors q are in the reciprocal axes of the conventional cell.", "The values leave out spin–orbit coupling.", "The remaining notes are on the crystal's structure and ground state.", "Without spin–orbit coupling, a narrow gap in r²SCAN+rVV10 of a compound of Sb, Te, Hg or Tl can be too wide as well as too narrow.", "With spin–orbit coupling a gap in r²SCAN+rVV10 is usually too narrow, so it needn't be nearer the real one than the gap without."], "structure": {"cell": {"a": 3.975, "c": 6.916}, "sites": [["Co", "1a", 0, 0, 0], ["Ta", "1b", "1/3", "2/3", 0.1212], ["Te", "1a", 0, 0, 0.364], ["Te", "1c", "2/3", "1/3", 0.831]], "relaxed_in": "r²SCAN+rVV10", "starting_structure": "a calculated one from the Alexandria database"}, "values": {"conductivity_W_per_m_K": 14, "conductivity_by_axis_W_per_m_K": {"a": 20, "b": 20, "c": 2.5}, "isotopically_pure_conductivity_W_per_m_K": 15, "conductivity_in_100_nm_grains_W_per_m_K": 7.3, "conductivity_by_axis_within_one_100_nm_grain_W_per_m_K": {"a": 11, "b": 11, "c": 0.73}, "frequency_below_which_heat_is_carried_in_100_nm_grains_cm-1": {"50%": 64, "90%": 101}, "percent_of_heat_by_the_lowest_three_branches_in_100_nm_grains": 93, "lattice_thermal_diffusivity_mm2_per_s": 8.7, "isochoric_heat_capacity_MJ_per_m3_K": 1.65, "heat_carriers": {"median_free_path_nm": 95, "median_speed_km_per_s": 2.2, "median_lifetime_ps": 30, "percent_of_heat_capacity_that_carries_half_the_heat": 2.6}, "heat_carriers_along_the_best_direction": {"median_speed_km_per_s": 1.9, "median_lifetime_ps": 28, "percent_of_heat_capacity_that_carries_half_the_heat": 1.9}, "heat_carriers_along_the_worst_direction": {"median_speed_km_per_s": 1.4, "median_lifetime_ps": 190, "percent_of_heat_capacity_that_carries_half_the_heat": 0.07}, "frequency_below_which_heat_is_carried_cm-1": {"50%": 54, "90%": 90}, "percent_of_heat_by_frequency_cm-1": {"0 to 20": 11, "20 to 40": 27, "40 to 60": 22, "60 to 80": 22, "80 to 100": 13, "100 to 120": 4, "over 120": 2}, "percent_of_heat_by_branch": {"1": 28, "2": 31, "3": 37, "4": 1, "5": 1, "6": 0, "7 to 12": 1}, "modes_that_carry_the_most_heat": [{"branch": 3, "at": "q = (1/19, 0, 0)", "equivalent_wavevectors": 6, "frequency_cm-1": 22, "speed_km_per_s": 4.3, "lifetime_ps": 120, "percent_of_heat": 2.0}, {"branch": 3, "at": "q = (0, 1/19, 1/11)", "equivalent_wavevectors": 6, "frequency_cm-1": 23, "speed_km_per_s": 4.2, "lifetime_ps": 120, "percent_of_heat": 1.6}, {"branch": 3, "at": "q = (1/19, 0, 1/11)", "equivalent_wavevectors": 6, "frequency_cm-1": 23, "speed_km_per_s": 4.2, "lifetime_ps": 100, "percent_of_heat": 1.4}, {"branch": 2, "at": "q = (1/19, 0, 0)", "equivalent_wavevectors": 6, "frequency_cm-1": 12, "speed_km_per_s": 2.3, "lifetime_ps": 270, "percent_of_heat": 1.3}, {"branch": 2, "at": "q = (1/19, 0, 1/11)", "equivalent_wavevectors": 6, "frequency_cm-1": 12, "speed_km_per_s": 2.2, "lifetime_ps": 310, "percent_of_heat": 1.1}, {"branch": 1, "at": "q = (1/19, 0, 1/11)", "equivalent_wavevectors": 6, "frequency_cm-1": 12, "speed_km_per_s": 1.8, "lifetime_ps": 410, "percent_of_heat": 1.0}, {"branch": 3, "at": "q = (1/19, 1/19, 1/11)", "equivalent_wavevectors": 12, "frequency_cm-1": 38, "speed_km_per_s": 4.1, "lifetime_ps": 48, "percent_of_heat": 1.0}, {"branch": 3, "at": "q = (0, 0, 1/11)", "equivalent_wavevectors": 2, "frequency_cm-1": 10, "speed_km_per_s": 2.2, "lifetime_ps": 630, "percent_of_heat": 0.9}], "heat_capacity_weighted_anharmonic_linewidth_percent_of_frequency": 0.73, "cubic_forces_at_classical_thermal_displacements_percent_of_harmonic": 16, "four_phonon_percent_of_heat_carrying_phonons_scattering": 3, "tunnelling_percent_of_conductivity": 0}, "ground_state": {"method": "r²SCAN+rVV10", "program": "dft", "energy_above_hull_meV_per_atom": 0, "magnetic_order": "none"}, "notes_on_the_results": {"notes": ["The conductivity would be 3% higher without four-phonon scattering, and 5% lower in the relaxation-time approximation.", "Our own correction for the longest sound waves, which phono3py's mesh samples poorly, gives 5% of the conductivity.", "By the fitted force constants, the lowest optical mode at Γ is 98 cm⁻¹, moving the atoms mostly perpendicular to c, with 93% of its kinetic energy on Te (59% on Te1 and 33% on Te2); and the lowest mode of the waves that double the cell, at A, is 17 cm⁻¹, moving the atoms mostly perpendicular to c, with 51% of its kinetic energy on Te (27% on Te1 and 25% on Te2), 37% on Ta and 12% on Co. Under 40 cm⁻¹ the fit can be off by tens of cm⁻¹, and can hide a weak instability. A mode can be low because its atoms are heavy, so these shares needn't show which atom is held most loosely.", "A separate calculation of its harmonic spectrum, by frozen waves, found no imaginary mode at its own wavevectors."]}, "run_times": {"this_property": ["Drawing of randomly displaced supercells: 1 s on 4 vCPUs (Intel Xeon).", "r²SCAN+rVV10 single point, 56 runs: from 5 s (32 atoms, 2×2×2 k-mesh) to 35 s (32 atoms, 36 k-points) on 16 vCPUs, summing to 14 min.", "r²SCAN+rVV10 single point, 98 runs: from 7 s (16 atoms, 2×2×2 k-mesh) to 57 s (24 atoms, 12 k-points) on 4 vCPUs, summing to 46 min.", "r²SCAN DFPT permittivity and Born charges with their ground state (4 atoms, 288 k-points, 576-point k-mesh for the density and further k-points of its own for the field's response): 85 s on 4 vCPUs (Intel Xeon).", "phono3py and FourPhonon, phonon Boltzmann transport with three-phonon scattering and randomly sampled four-phonon processes, after a fit of force constants to given forces (4 atoms, 3,971 three-phonon q-points): 9.6 min on 16 vCPUs (AMD EPYC).", "Together these used 9.4 vCPU-hours."]}}